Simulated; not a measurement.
{"formula": "InAlP2", "space_group": "I-42d", "property": "quasiparticle band gap", "method": {"name": "G₀W₀ from r²SCAN, without phonons or spin–orbit coupling, but for the values that name the coupling", "program": "dft", "known_error": "In our tests on 16 semiconductors with heavy atoms, none an oxide, G₀W₀ from r²SCAN missed the measured band gap by 0.2 eV on average without spin–orbit coupling, and by 0.13 with it."}, "notes": ["For the gap with spin–orbit coupling, each band edge is moved as the coupling moves it in r²SCAN.", "The DFT code gives the quasiparticle levels, and our own scripts extrapolate them in plane waves and k-points and interpolate them onto a denser mesh of k-points."], "structure": {"cell": {"a": 5.691, "c": 11.327}, "sites": [["In", "4a", 0, 0, 0], ["Al", "4b", 0, 0, 0.5], ["P", "8d", 0.2773, 0.25, 0.125]], "relaxed_in": "r²SCAN", "starting_structure": "a calculated one from the Alexandria database"}, "values": {"band_gap_eV": 2.57, "gap_type": "direct", "valence_top_at": "Γ", "conduction_bottom_at": "Γ", "least_direct_gap_eV": 2.57, "numerical_error_eV": 0.06, "quasiparticle_weight_at_valence_top": 0.77, "quasiparticle_weight_at_conduction_bottom": 0.8, "gap_between_the_same_states_in_r²SCAN_eV": 2.0, "gap_between_the_same_states_with_bare_exchange_eV": 7.2, "band_gap_with_spin_orbit_eV": 2.55, "least_direct_gap_with_spin_orbit_eV": 2.55}, "measured": ["Measured on Al0.5In0.5P (alloy, F-43m): smallest direct gap 2.69 eV (film, 5 K).", "Measured on Al0.5In0.5P (alloy, F-43m): smallest direct gap 2.61 eV (film, 6e+17 carriers per cm³, p-type cladding layer in laser structure, photoreflectance)."], "ground_state": {"method": "r²SCAN", "program": "dft", "energy_above_hull_meV_per_atom": 0, "band_gap_eV": 2.0, "magnetic_order": "none"}, "notes_on_the_results": {"notes": ["On 75 k-points, with the screening and the empty bands cut off at 100 eV, G₀W₀'s gap is an unconverged 2.38 eV. Extrapolating the mesh, from 32 and 75 points, changes that by +0.01 eV. Extrapolating the basis, by runs with harder PAW files and cutoffs of up to 260 eV on a coarser mesh, and by a remainder that is fitted to higher cutoffs in small cells, changes it by +0.18 eV. The numerical error is about ±0.06 eV, mostly from the basis.", "Spin–orbit coupling changes r²SCAN's gap by under 0.02 eV."]}, "run_times": {"this_property": ["G₀W₀@r²SCAN quasiparticle energies with their ground state, 7 runs (8 atoms): from 11 s (4 k-points, 442 bands, 100 eV screening cutoff) to 75 s (75 k-points, 442 bands, 100 eV screening cutoff) on 4 vCPUs (AMD EPYC), summing to 4.3 min.", "r²SCAN single point with band energies (8 atoms, 75 k-points, bands at 15 k-points): 9 s on 4 vCPUs (AMD EPYC).", "r²SCAN+SOC single point with band energies (8 atoms, 75 k-points, with a search for the band edges over many further k-points): 10 s on 16 vCPUs (AMD EPYC).", "Together these used 20 vCPU-minutes."]}}